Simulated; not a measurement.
{"formula": "Y2IrSi3", "space_group": "Fmmm", "property": "electric field gradients and quadrupole couplings", "method": {"name": "r²SCAN", "program": "dft", "known_error": "These runs use's own PAW data, which differ from the ground state's."}, "notes": ["The gradients are for atoms at rest. Vzz is the tensor's principal value of largest size. A coupling is the size of eQVzz/h, for the isotope's tabulated quadrupole moment Q (Stone, IAEA, INDC(NDS)-0833, 2021). A site's number counts its element's sites in the structure's order.", "Spin–orbit coupling is left out, which can move the gradients at and beside Ir. In our tests it moved some heavy elements' by next to nothing, and Bi's in Bi₂Se₃ by over half."], "caution": "Some of these results are doubtful; see the notes after them.", "values": {"sites": {"Y1": {"Vzz_1e21_V_per_m2": 4.64, "asymmetry": 0.53}, "Y2": {"Vzz_1e21_V_per_m2": 3.28, "asymmetry": 0.64}, "Ir": {"Vzz_1e21_V_per_m2": 35.9, "asymmetry": 0.08, "Vzz_axis": "along a", "isotope": "191Ir", "quadrupole_coupling_size_MHz": 708, "highest_NQR_line_MHz": 355}, "Si1": {"Vzz_1e21_V_per_m2": -2.45, "asymmetry": 0.2}, "Si2": {"Vzz_1e21_V_per_m2": -2.4, "asymmetry": 0.48}}}, "structure": {"cell": {"a": 8.156, "b": 8.124, "c": 14.045}, "sites": [["Y", "8f", 0.25, 0.25, 0.25], ["Y", "8g", 0.2477, 0, 0], ["Ir", "8i", 0, 0, 0.166], ["Si", "8i", 0, 0, 0.3323], ["Si", "16m", 0, 0.2503, 0.4161]], "relaxed_in": "r²SCAN", "starting_structure": "a calculated one from the Alexandria database"}, "ground_state": {"method": "r²SCAN", "program": "dft", "energy_above_hull_meV_per_atom": 0, "magnetic_order": "none"}, "notes_on_the_results": {"notes": ["By Löwdin's projections in the DFT code, Ir's d orbitals hold 8.21 electrons, and dxy + dx²−y² − (dxz + dyz)/2 − dz² is −0.16, with z along the axis of Vzz. These counts move charge from anions to cations, so they compare only between sites with like neighbours, and to about 0.03 electron. A positive imbalance makes Vzz more positive, but uneven p orbitals, which aren't counted, often outweigh it.", "The gradient at Ir is less sure than the known error says.", "At Y1, Y2, Si1 and Si2, a coarser mesh of k-points may change the gradient by up to a quarter, or by 0.04 × 10²¹ V/m² where it is small."]}, "run_times": {"this_property": ["r²SCAN single point with electric field gradients (12 atoms, 864 k-points): 97 s on 4 vCPUs (Intel Xeon).", "r²SCAN single point with electric field gradients on a coarser k-mesh as a check (12 atoms, 400 k-points): 55 s on 4 vCPUs (Intel Xeon).", "r²SCAN single point (12 atoms, 400 k-points): 11 s on 16 vCPUs (AMD EPYC).", "Together these used 13 vCPU-minutes."]}}